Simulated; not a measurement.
{"formula": "CsRe(PO4)2", "space_group": "P-3", "property": "a calculation that gave no result", "of": {"calculation": "magnetocrystalline anisotropy", "settings": {"functional": "r2SCAN", "self-consistent": false}}, "method": {"name": "magnetocrystalline anisotropy, for the crystal as relaxed in r²SCAN", "program": "dft"}, "notes": ["The remaining notes are on the crystal's structure and ground state.", "The magnetic orders were compared without spin–orbit coupling, which is strong on Re, and can change which is lowest.", "r²SCAN can choose the wrong magnetic order, or give one to a crystal that really has none."], "caution": "The crystal's structure or ground state is in some doubt; see the notes after the results.", "structure": {"cell": {"a": 4.88, "c": 9.211}, "sites": [["Cs", "1a", 0, 0, 0], ["Re", "1b", 0, 0, 0.5], ["P", "2d", "1/3", "2/3", 0.3122], ["O", "2d", "1/3", "2/3", 0.1514], ["O", "6g", 0.0632, 0.3492, 0.3754]], "relaxed_in": "r²SCAN", "starting_structure": "a calculated one, made by putting other elements into a structure from the Materials Project or the Crystallography Open Database and relaxing it with the learned potential PET-OMat"}, "ground_state": {"method": "r²SCAN", "program": "dft", "energy_above_hull_meV_per_atom": 20, "magnetic_order": "antiferromagnetic", "kind_of_order_is_decided_in_this_method": false}, "notes_on_the_results": {"notes": ["The anisotropy is not settled, since second variation couldn't be solved, and self-consistent runs alone aren't made for an order of so low a symmetry. The finest k-mesh has 48 points, with a smearing of 0.05 eV.", "The remaining notes are on the crystal's structure and ground state.", "The magnetic order is undecided, since the lowest states are too close to rank with confidence.", "The gap depends on the order: in r²SCAN and on the same k-points, another state, with a net moment of 2.0 μB per formula unit, has no gap.", "Without a U, the gap in r²SCAN of a compound with moments on an open d shell can be several times too narrow."]}, "run_times": {"this_calculation": ["r²SCAN single point with force-theorem magnetic anisotropy, stopped by an error (24 atoms, 48 k-points, spin-polarised): 74 s on 16 vCPUs (Intel Xeon).", "r²SCAN single point (24 atoms, 48 k-points, spin-polarised): 20 s on 16 vCPUs (Intel Xeon).", "pymatgen, Ewald sums of magnetic dipoles: 1 s on 4 vCPUs (AMD EPYC).", "Together these used 25 vCPU-minutes."]}}